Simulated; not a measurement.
{"series": "Scattering at the faces of NiAl (CsCl type), with a thin quenched layer of Si3N4", "what_changes": "the face", "about": "These values are gathered from the members' own records, and the series may have further members that aren't given here. A pair of members is compared in the methods that have both. The methods disagree on it if two put it in opposite orders, each by more than any stated margin, and it's otherwise too close to tell if one is within that margin. Signs are counted likewise. A percentage is null where the mean size is within the margin. Agreement between methods doesn't show that they're right.", "quantities": [{"quantity": "drift_lost", "methods_and_checks": ["Plane-wave PAW DFT in the DFT code gave the probabilities with which the face reflects each Bloch state at the Fermi level of a half-infinite crystal into each other one. Boltzmann's equation then gave what that costs a current along the face, with the crystal's own band velocities and one mean free path for all states. Nothing is fitted. Structures were relaxed in r²SCAN (with rVV10 under a sheet), in cells about 1 nm wide, but for steps and ordered layers. A learned potential first relaxed any defects and roughness, and annealed or melted any cover that was laid at random, which may have ordered. All methods share those structures. Faces and their endings were chosen by their geometry, and not by their energies. drift_lost is 0 for a face that keeps every electron's velocity along it, and 1 for a diffuse one, and it passes 1 where electrons are turned back. One minus it is the specularity that gives a thick film the same resistivity under Fuchs' boundary condition on this crystal's own Fermi surface. That isn't the one that the free-electron formula would fit, nor the share that keeps its wavevector. The added resistivity times the thickness is for one such face on a film that is much thicker than the mean free path, and doesn't depend on that path. Both are means over the current's directions in the face, unless one is named. A point defect's cross-section is the rise in drift_lost over the flat bare face's, times the area for each defect. The atoms are frozen. Left out are roughness on scales beyond the cell, any conduction by surface states or by a covering layer itself, collisions while an electron lingers at the face, and a thin film's own quantised bands. This method missed its lab check. The main method differed from 14 measured rises in resistivity of thin single-crystal films, of 6 elemental metals, by a factor of 1.8 on average (all too low), with a guessed roughness or cover and the other face diffuse. In the one magnet it was over fourfold too low. It differed from 12 measured effects of covering or roughening a face by a factor of 2.0 on average, and on differences between one metal's covers did hardly better than predicting none. Nearly all of those measurements are from one laboratory. No compound has a firm check. Earlier calculations of scattering at faces missed too. For adsorbates in eight small cells, a cutoff of 570 eV, a thicker slab and a denser self-consistent mesh each moved drift_lost by at most 1.5%, four times the summed k-points by at most 3% (but one bare face's by 7%), and a deeper and finer relaxation by at most 6%. Cells 1.5 times as wide moved it by at most 3% for four rough faces and by +13% for an oxidised one, and raised four lone adsorbates' cross-sections by 0 to 23%. A smearing of 0.2 eV can itself change a face's reflections. Quantum wave packets, in tight-binding models fitted to DFT, were run on wide unrelaxed films 4 to 10 nm thick, with a lifetime of 15 fs. Their rise over the bulk's resistivity was the following multiple of this model's for the same finite film: 1.07 to 1.4 for rough Cu(111) and Cu(100), 1.4 to 1.6 for rough Rh(111), 1.6 to 2.4 for rough Mo(100), 0.8 to 0.9 for flat Cu(111), 1.2 to 1.3 for flat Rh(111), and 1.6 to 1.9 for flat Mo(100). On flat Cu(100) they gave a rise of 2 to 4%, where this model gives under 0.5%."], "members": [{"member": "NiAl(100), ending in Al", "r²SCAN": 0.805, "PBEsol": 0.796, "LAK": 0.799}, {"member": "NiAl(110)"}]}, {"quantity": "one face's added resistivity times the film's thickness, in µΩ cm nm", "methods_and_checks": ["Plane-wave PAW DFT in the DFT code gave the probabilities with which the face reflects each Bloch state at the Fermi level of a half-infinite crystal into each other one. Boltzmann's equation then gave what that costs a current along the face, with the crystal's own band velocities and one mean free path for all states. Nothing is fitted. Structures were relaxed in r²SCAN (with rVV10 under a sheet), in cells about 1 nm wide, but for steps and ordered layers. A learned potential first relaxed any defects and roughness, and annealed or melted any cover that was laid at random, which may have ordered. All methods share those structures. Faces and their endings were chosen by their geometry, and not by their energies. drift_lost is 0 for a face that keeps every electron's velocity along it, and 1 for a diffuse one, and it passes 1 where electrons are turned back. One minus it is the specularity that gives a thick film the same resistivity under Fuchs' boundary condition on this crystal's own Fermi surface. That isn't the one that the free-electron formula would fit, nor the share that keeps its wavevector. The added resistivity times the thickness is for one such face on a film that is much thicker than the mean free path, and doesn't depend on that path. Both are means over the current's directions in the face, unless one is named. A point defect's cross-section is the rise in drift_lost over the flat bare face's, times the area for each defect. The atoms are frozen. Left out are roughness on scales beyond the cell, any conduction by surface states or by a covering layer itself, collisions while an electron lingers at the face, and a thin film's own quantised bands. This method missed its lab check. The main method differed from 14 measured rises in resistivity of thin single-crystal films, of 6 elemental metals, by a factor of 1.8 on average (all too low), with a guessed roughness or cover and the other face diffuse. In the one magnet it was over fourfold too low. It differed from 12 measured effects of covering or roughening a face by a factor of 2.0 on average, and on differences between one metal's covers did hardly better than predicting none. Nearly all of those measurements are from one laboratory. No compound has a firm check. Earlier calculations of scattering at faces missed too. For adsorbates in eight small cells, a cutoff of 570 eV, a thicker slab and a denser self-consistent mesh each moved drift_lost by at most 1.5%, four times the summed k-points by at most 3% (but one bare face's by 7%), and a deeper and finer relaxation by at most 6%. Cells 1.5 times as wide moved it by at most 3% for four rough faces and by +13% for an oxidised one, and raised four lone adsorbates' cross-sections by 0 to 23%. A smearing of 0.2 eV can itself change a face's reflections. Quantum wave packets, in tight-binding models fitted to DFT, were run on wide unrelaxed films 4 to 10 nm thick, with a lifetime of 15 fs. Their rise over the bulk's resistivity was the following multiple of this model's for the same finite film: 1.07 to 1.4 for rough Cu(111) and Cu(100), 1.4 to 1.6 for rough Rh(111), 1.6 to 2.4 for rough Mo(100), 0.8 to 0.9 for flat Cu(111), 1.2 to 1.3 for flat Rh(111), and 1.6 to 1.9 for flat Mo(100). On flat Cu(100) they gave a rise of 2 to 4%, where this model gives under 0.5%."], "members": [{"member": "NiAl(100), ending in Al", "r²SCAN": 9.15, "PBEsol": 9.13, "LAK": 9.02}, {"member": "NiAl(110)"}]}]}